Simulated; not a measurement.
{"formula": "CsGeBr3", "space_group": "Pm-3m", "property": "surface energy and band edges", "of": {"face": "(2 2 1)", "termination": "half a plane of CsBr, with GeBr2 at 0.92 Å beneath it as cut"}, "method": {"name": "r²SCAN+rVV10 on a slab", "program": "dft"}, "notes": ["The cut leaves half of one plane on each side, and a face that ends in a whole plane can have very different values.", "The cut breaks 13.3 Cs–Br (3.88 Å) and 5.5 Ge–Br (2.75 Å) bonds per nm², for the two new faces together.", "The slab is bare and stoichiometric. A learned potential (PET-OMat) chose its cut and starting positions, from which r²SCAN+rVV10 relaxed it, with its middle held.", "The remaining notes are on the crystal's structure and ground state.", "A real form can lie above another if it is made at high pressure or temperature. DFT can also misrank two forms, as r²SCAN puts rutile above anatase, and hcp Co above bcc."], "caution": "Some of these results are doubtful; see the notes after them.", "structure": {"cell": {"a": 5.493}, "sites": [["Cs", "1a", 0, 0, 0], ["Ge", "1b", 0.5, 0.5, 0.5], ["Br", "3c", 0, 0.5, 0.5]], "relaxed_in": "r²SCAN+rVV10", "starting_structure": "a calculated one from the Materials Project", "slab": {"atoms": 90, "thickness_A": 16.5, "surface_cell": {"a": 7.77, "b": 23.3, "gamma": 90.0}}}, "values": {"surface_energy_J_per_m2": null, "ionisation_energy_eV": null, "electron_affinity_eV": null}, "ground_state": {"method": "r²SCAN+rVV10", "program": "dft", "energy_above_hull_meV_per_atom": 8, "magnetic_order": "none"}, "notes_on_the_results": {"notes": ["More than 3.5 Å below the face, neighbouring atoms move 0.5 Å against each other as the slab relaxes, so it may no longer be a piece of this crystal. So its figures are unreliable, and none is given as a value.", "The remaining notes are on the crystal's structure and ground state.", "The crystal lies 8 meV per atom above another structure of this formula, one from the Materials Project in space group R3m.", "At its size, the gap in r²SCAN+rVV10 is typically 20 to 40% too narrow, by our tests, and can be under half the real one."], "on_the_method": {"known_error": "None applies, since it gives no value."}}, "run_times": {"this_property": ["The learned potential PET-OMat, first guess at the structure, which DFT may not use (5 atoms): 8 s on 4 vCPUs (AMD EPYC).", "The learned potential PET-OMat, screening and relaxations of candidate slabs, 4 runs (at most 128 atoms): from 47 s (1 face) to 2.4 min (7 faces) on 16 vCPUs, summing to 5.7 min.", "r²SCAN+rVV10 relaxation in a fixed cell, 12 runs (cell with vacuum): from 22 s (50 atoms, 6 k-points, 5 steps) to 3.6 min (90 atoms, 6 k-points, 7 steps) on 16 vCPUs, summing to 15 min.", "r²SCAN+rVV10 single point, 22 runs: from 8 s (5 atoms, 304 k-points) to 3.5 min (90 atoms, 6 k-points, cell with vacuum) on 16 vCPUs, summing to 17 min.", "r²SCAN+rVV10 single point, 2 runs (10 atoms): 10 s (120 k-points) and 37 s (132 k-points) on 4 vCPUs.", "r²SCAN+rVV10 single point with band energies, 6 runs (cell with vacuum): from 72 s (70 atoms, 12 k-points, bands at 14 k-points) to 3.8 min (90 atoms, 8 k-points, bands at 10 k-points) on 16 vCPUs, summing to 16 min.", "r²SCAN+rVV10 single point with band energies, 2 runs (5 atoms, bands at 1 k-point): 6 s (5×5×5 k-mesh) and 8 s (108 k-points) on 4 vCPUs (Intel Xeon).", "HSE06 single point with band energies (5 atoms, 5×5×5 k-mesh, bands at 1 k-point): 13 s on 16 vCPUs (AMD EPYC).", "HSE06 single point, 5 runs (cell with vacuum): from 92 s (60 atoms, 2 k-points) to 13 min (50 atoms, 6 k-points) on 16 vCPUs, summing to 23 min.", "Together these used 21 vCPU-hours.", "These runs were for 6 cuts of its faces together."]}}